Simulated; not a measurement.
{"formula": "YCo3O6", "space_group": "C2/m", "property": "Seebeck coefficient against doping and temperature", "of": {"carriers": "electrons"}, "method": {"name": "Boltzmann equation at a constant relaxation time, on HSE06's bands with spin–orbit coupling, as our own script fitted them to its levels and r²SCAN's", "program": "The DFT code and BoltzTraP2 26.3.1", "known_error": "In our only tests with gaps over 1 eV in r²SCAN, on three oxides and TiCoSb, whose gaps reach 2.2 eV, it fell short of all 14 measured coefficients, typically by a third."}, "notes": ["BoltzTraP2 interpolated the bands from 375 k-points that symmetry leaves distinct, and misses further points near the edges by about 2 meV.", "Each mass is that of one parabolic band with as many electrons and the same conductivity or Seebeck coefficient.", "The values without an axis are for grains of all orientations side by side. In so low a symmetry the axes are the conductivity's principal ones, which are found anew at each doping and temperature.", "While one sign of carrier conducts, the coefficient depends on how the relaxation time changes with energy, and not on its length. The second set of values has scattering in proportion to the density of states, which in doped crystals missed measurements by more, nearly always falling short, and sometimes had the wrong sign.", "Doping only moves the Fermi level in the static crystal's bands, which is crude at 10²¹ per cm³. Phonon drag and polarons are left out, and whether the crystal can be so doped or so heated isn't calculated.", "The remaining notes are on the crystal's structure and ground state.", "In a compound of low-spin Fe, Co or Ni without moments, the gap in r²SCAN+U can be too wide as well as too narrow."], "caution": "Some of these results are doubtful; see the notes after them.", "values": {"net_doping_per_cm3": [1e+18, 1e+19, 1e+20, 1e+21], "seebeck_coefficient_microvolt_per_K": {"300 K": [-672, -475, -281, -114], "600 K": [-772, -574, -377, -191], "900 K": [-827, -629, -431, -238]}, "seebeck_coefficient_with_scattering_by_density_of_states_microvolt_per_K": {"300 K": [-595, -398, -211, -54], "600 K": [-696, -498, -301, -116], "900 K": [-755, -556, -359, -167]}, "seebeck_coefficient_by_axis_microvolt_per_K": {"best conducting": {"300 K": [-671, -473, -281, -122], "600 K": [-783, -584, -388, -204], "900 K": [-838, -640, -442, -249]}, "second": {"300 K": [-675, -477, -281, -104], "600 K": [-758, -559, -362, -172], "900 K": [-812, -614, -416, -223]}, "third": {"300 K": [-672, -474, -280, -117], "600 K": [-774, -576, -379, -192], "900 K": [-826, -628, -430, -236]}}, "conductivity_over_relaxation_time_1e18_per_ohm_m_s": {"300 K": [0.024, 0.24, 2.4, 22], "600 K": [0.019, 0.18, 1.8, 17], "900 K": [0.014, 0.14, 1.4, 13]}, "conductivity_over_relaxation_time_by_axis_1e18_per_ohm_m_s": {"best conducting": {"300 K": [0.029, 0.29, 2.9, 26], "600 K": [0.023, 0.23, 2.3, 21], "900 K": [0.018, 0.18, 1.8, 17]}, "second": {"300 K": [0.025, 0.25, 2.5, 22], "600 K": [0.018, 0.18, 1.8, 16], "900 K": [0.012, 0.12, 1.2, 11]}, "third": {"300 K": [0.018, 0.18, 1.8, 16], "600 K": [0.014, 0.14, 1.4, 13], "900 K": [0.01, 0.1, 1.0, 9.6]}}, "fermi_level_above_the_conduction_band_bottom_eV": {"300 K": [-0.13, -0.07, -0.01, 0.08], "600 K": [-0.33, -0.21, -0.09, 0.04], "900 K": [-0.57, -0.39, -0.21, -0.02]}, "conductivity_mass_in_electron_masses": {"300 K": [1.2, 1.2, 1.2, 1.3], "600 K": [1.5, 1.5, 1.5, 1.7], "900 K": [2.1, 2.1, 2.1, 2.2]}, "seebeck_mass_in_electron_masses": {"300 K": [4.0, 4.0, 4.1, 4.2], "600 K": [4.3, 4.3, 4.4, 4.4], "900 K": [4.4, 4.4, 4.4, 4.4]}, "highest_power_factor_over_relaxation_time_1e10_W_per_m_K2_s": {"300 K": 29, "600 K": 60, "900 K": 72}, "doping_at_that_power_factor_per_cm3": {"300 K": 7e+20, "600 K": 1e+21, "900 K": 1e+21}, "seebeck_coefficient_at_that_power_factor_microvolt_per_K": {"300 K": -138, "600 K": -191, "900 K": -238}, "gap_of_these_bands_eV": 4.16}, "structure": {"cell": {"a": 4.877, "b": 8.441, "c": 5.483, "beta": 107.16}, "sites": [["Y", "2a", 0, 0, 0], ["Co", "2d", 0, 0.5, 0.5], ["Co", "4h", 0, 0.1685, 0.5], ["O", "4i", 0.2269, 0, 0.6914], ["O", "8j", 0.2325, 0.335, 0.6935]], "relaxed_in": "r²SCAN+U (U = 2.3 eV on Co)", "starting_structure": "a guess, made by putting other elements into another crystal's structure, and relaxing or resizing it with learned potentials"}, "ground_state": {"method": "r²SCAN+U", "program": "dft", "energy_above_hull_meV_per_atom": 20, "magnetic_order": "none"}, "notes_on_the_results": {"notes": ["The bands are r²SCAN's, corrected by a fit to HSE06's own levels at 87 k-points. Near the edges the fit misses a point that is left out of it by about 20 meV, on average.", "The bands have a gap of 4.16 eV, against a gap of 1.87 eV in r²SCAN with spin–orbit coupling.", "Within 0.3 eV of their bottom, the conduction bands have minima at a point near k = (0.48, 0, −0.47) (2 valleys), at a point near k = (0.24, 0.72, 0.24) (4 valleys, 0.01 eV higher) and at a point near k = (0, 0.5, 0) (2 valleys, 0.15 eV higher). Here k is in the reciprocal axes of the conventional cell. Near the valence band's top the fit misses one of HSE06's own levels by 87 meV. Valleys with a barrier of under 15 meV between them count as one.", "The highest power factor is sought among the dopings of 10¹⁷ to 10²¹ per cm³ that give the coefficient the carriers' own sign, and leave the Fermi level within 0.5 eV of the gap. At 600 and 900 K it is still rising at one of those limits."]}, "run_times": {"this_property": ["r²SCAN single point, 2 runs (10 atoms): 8 s (100 k-points) and 13 s (360 k-points) on 4 vCPUs (AMD EPYC).", "r²SCAN single point with band energies, 3 runs (10 atoms, 100 k-points): from 14 s (bands at 65 k-points) to 20 s (bands at 154 k-points) on 4 vCPUs (AMD EPYC), summing to 50 s.", "r²SCAN+SOC single point with band energies, 6 runs (10 atoms, 100 k-points): from 13 s (bands at 15 k-points) to 23 s (bands at 101 k-points) on 16 vCPUs, summing to 1.9 min.", "Gaussian-process model of a hybrid's correction to the bands, 5 runs: 3 to 5 s each on 4 vCPUs (AMD EPYC), summing to 20 s.", "HSE06+SOC single point with band energies, 4 runs (10 atoms, 36 k-points, light settings): from 36 s (bands at 17 k-points) to 90 s (bands at 21 k-points) on 16 vCPUs, summing to 4.4 min.", "BoltzTraP2, band interpolation and Boltzmann transport (10 atoms, 15 bands, 375 irreducible k-points): 9 s on 4 vCPUs (AMD EPYC).", "BoltzTraP2, band interpolation and search for valleys (10 atoms, 15 bands, 375 irreducible k-points): 3 s on 4 vCPUs (AMD EPYC).", "Together these used 1.8 vCPU-hours."]}}